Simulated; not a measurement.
{"formula": "Na2TlBiBr6", "space_group": "R3", "property": "Bader charges", "method": {"name": "r²SCAN+rVV10, with Bader's analysis of the density", "program": "our DFT code", "known_error": "In our tests on over 100 crystals, our DFT code's and VASP's mean charges of an element differed by 0.01 e in the median, and by about 0.3 e at most, in perchlorates, where our DFT code's match a calculation with all the electrons."}, "notes": ["A Bader charge is not an oxidation state: in a salt it's usually smaller, and in an alloy it also counts how the atoms share the space.", "Our own script averages the atoms' charges, and gives any maximum of the density on a bond between two like atoms of a non-metal or metalloid to those atoms.", "The values leave out spin–orbit coupling.", "The remaining notes are on the crystal's structure and ground state.", "Without spin–orbit coupling, the gap in r²SCAN+rVV10 of a compound of Pb, Bi or Po can be far wider than the real one, as it is in PbTe and Bi₂Te₃.", "With spin–orbit coupling a gap in r²SCAN+rVV10 is usually too narrow, so it needn't be nearer the real one than the gap without."], "values": {"mean_charges_e": {"Na": 0.88, "Tl": 0.7, "Bi": 1.54, "Br": -0.66}, "mean_basin_volumes_Å3": {"Na": 9.6, "Tl": 33.0, "Bi": 22.5, "Br": 41.5}}, "structure": {"cell": {"a": 7.489, "c": 20.328}, "sites": [["Na", "3a", 0, 0, 0], ["Na", "3a", 0, 0, 0.4824], ["Tl", "3a", 0, 0, 0.1952], ["Bi", "3a", 0, 0, 0.6749], ["Br", "9b", -0.0043, 0.3393, 0.4148], ["Br", "9b", 0.0152, 0.6076, 0.2518]], "relaxed_in": "r²SCAN+rVV10", "starting_structure": "a calculated one from the Alexandria database"}, "ground_state": {"method": "r²SCAN+rVV10", "program": "our DFT code", "energy_above_hull_meV_per_atom": 33, "magnetic_order": "none"}, "run_times": {"this_property": ["Our DFT code, r²SCAN+rVV10 single point with Bader charges (10 atoms, 5×5×5 k-mesh): 64 s on 4 vCPUs (Intel Xeon)."]}}